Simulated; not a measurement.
{"formula": "IrSbSe", "space_group": "Pca2_1", "property": "Seebeck coefficient against doping and temperature", "of": {"carriers": "electrons"}, "method": {"name": "Boltzmann equation at a constant relaxation time, on HSE06's bands with spin–orbit coupling, as our own script fitted them to its levels and r²SCAN's", "program": "The DFT code and BoltzTraP2 26.3.1", "known_error": "In our only tests with gaps over 1 eV in r²SCAN, on three oxides and TiCoSb, whose gaps reach 2.2 eV, it fell short of all 14 measured coefficients, typically by a third."}, "notes": ["BoltzTraP2 interpolated the bands from 464 k-points that symmetry leaves distinct, and misses further points near the edges by about 3 meV.", "Each mass is that of one parabolic band with as many electrons and the same conductivity or Seebeck coefficient.", "The values without an axis are for grains of all orientations side by side.", "While one sign of carrier conducts, the coefficient depends on how the relaxation time changes with energy, and not on its length. The second set of values has scattering in proportion to the density of states, which in doped crystals missed measurements by more, nearly always falling short, and sometimes had the wrong sign.", "Doping only moves the Fermi level in the static crystal's bands, which is crude at 10²¹ per cm³. Phonon drag and polarons are left out, and whether the crystal can be so doped or so heated isn't calculated."], "caution": "Some of these results are doubtful; see the notes after them.", "structure": {"cell": {"a": 6.232, "b": 6.229, "c": 6.227}, "sites": [["Ir", "4a", 0.0024, 0.2448, 0], ["Sb", "4a", 0.1227, 0.6282, 0.1224], ["Se", "4a", 0.1212, 0.1269, 0.3791]], "relaxed_in": "r²SCAN", "starting_structure": "a calculated one from the Alexandria database"}, "values": {"net_doping_per_cm3": [1e+18, 1e+19, 1e+20, 1e+21], "seebeck_coefficient_microvolt_per_K": {"300 K": [-435, -242, -85, -47], "600 K": [-532, -336, -161, -90], "900 K": [-610, -414, -233, -128]}, "seebeck_coefficient_with_scattering_by_density_of_states_microvolt_per_K": {"300 K": [-385, -195, -48, -2], "600 K": [-470, -274, -96, -2], "900 K": [-523, -326, -139, -17]}, "seebeck_coefficient_by_axis_microvolt_per_K": {"a": {"300 K": [-439, -245, -88, -43], "600 K": [-535, -339, -163, -81], "900 K": [-609, -413, -230, -118]}, "b": {"300 K": [-434, -240, -84, -49], "600 K": [-530, -334, -158, -91], "900 K": [-608, -412, -231, -130]}, "c": {"300 K": [-433, -240, -84, -51], "600 K": [-532, -336, -162, -97], "900 K": [-614, -418, -239, -137]}}, "conductivity_over_relaxation_time_1e18_per_ohm_m_s": {"300 K": [0.042, 0.42, 3.8, 29], "600 K": [0.038, 0.38, 3.5, 27], "900 K": [0.034, 0.34, 3.2, 26]}, "conductivity_over_relaxation_time_by_axis_1e18_per_ohm_m_s": {"a": {"300 K": [0.044, 0.44, 4.1, 30], "600 K": [0.041, 0.41, 3.9, 29], "900 K": [0.037, 0.37, 3.5, 27]}, "b": {"300 K": [0.042, 0.42, 3.7, 27], "600 K": [0.038, 0.37, 3.4, 26], "900 K": [0.033, 0.33, 3.1, 25]}, "c": {"300 K": [0.041, 0.4, 3.6, 29], "600 K": [0.037, 0.36, 3.4, 28], "900 K": [0.033, 0.33, 3.1, 27]}}, "undoped_seebeck_coefficient_microvolt_per_K": {"900 K": 47}, "undoped_seebeck_coefficient_with_scattering_by_density_of_states_microvolt_per_K": {"900 K": -668}, "undoped_seebeck_coefficient_by_axis_microvolt_per_K": {"a": {"900 K": -29}, "b": {"900 K": 118}, "c": {"900 K": 49}}, "undoped_conductivity_over_relaxation_time_1e18_per_ohm_m_s": {"900 K": 0.00068}, "undoped_conductivity_over_relaxation_time_by_axis_1e18_per_ohm_m_s": {"a": {"900 K": 0.00068}, "b": {"900 K": 0.0007}, "c": {"900 K": 0.00065}}, "undoped_carriers_of_each_sign_per_cm3": {"900 K": 1e+16}, "fermi_level_above_the_conduction_band_bottom_eV": {"300 K": [-0.07, 0.0, 0.11, 0.38], "600 K": [-0.19, -0.07, 0.08, 0.36], "900 K": [-0.34, -0.16, 0.04, 0.33]}, "conductivity_mass_in_electron_masses": {"300 K": [0.67, 0.67, 0.74, 0.99], "600 K": [0.73, 0.74, 0.79, 1.0], "900 K": [0.82, 0.82, 0.87, 1.1]}, "seebeck_mass_in_electron_masses": {"300 K": [0.64, 0.64, 0.64, 1.6], "600 K": [0.68, 0.68, 0.73, 1.6], "900 K": [0.83, 0.83, 0.91, 1.6]}, "highest_power_factor_over_relaxation_time_1e10_W_per_m_K2_s": {"300 K": 6.4, "600 K": 22, "900 K": 43}, "doping_at_that_power_factor_per_cm3": {"300 K": 1e+21, "600 K": 1e+21, "900 K": 1e+21}, "seebeck_coefficient_at_that_power_factor_microvolt_per_K": {"300 K": -47, "600 K": -90, "900 K": -128}, "with_a_coefficient_of_at_least_100_microvolt_per_K": {"highest_power_factor_over_relaxation_time_1e10_W_per_m_K2_s": {"300 K": 3.1, "600 K": 15}, "doping_at_that_power_factor_per_cm3": {"300 K": 4e+19, "600 K": 5e+20}, "seebeck_coefficient_at_that_power_factor_microvolt_per_K": {"300 K": -136, "600 K": -100}}, "gap_of_these_bands_eV": 1.55}, "ground_state": {"method": "r²SCAN", "program": "dft", "energy_above_hull_meV_per_atom": 0, "magnetic_order": "none"}, "notes_on_the_results": {"notes": ["The bands are r²SCAN's, corrected by a fit to HSE06's own levels at 50 k-points. Near the edges the fit misses a point that is left out of it by about 7 meV, on average.", "The bands have a gap of 1.55 eV, against a gap of 1.12 eV in r²SCAN with spin–orbit coupling.", "Within 0.3 eV of their bottom, the conduction bands have minima at Γ (one valley) and at a point near k = (0.42, 0.5, 0.42) (4 valleys, in one spin–orbit branch, 0.28 eV higher). Here k is in the reciprocal axes of the conventional cell. Valleys with a barrier of under 15 meV between them count as one. Where the coupling parts the spins, a valley that is named for a point may lie beside it.", "The undoped values hang on the gap, and the coefficient above all on the assumption that electrons and holes have the same relaxation time. At 900 K the two sets disagree even in its sign, so the bands alone don't settle it. At 900 K they hold only for a perfect crystal, since a real one's defects can outnumber so few carriers. At 900 K the coefficient can be tens of μV/K off, since the sums count no state over 18 kT from the Fermi level. At 300 and 600 K the gap is too wide for the sums to give them.", "The highest power factor is sought among the dopings of 10¹⁷ to 10²¹ per cm³ that give the coefficient the carriers' own sign, and leave the Fermi level within 0.5 eV of the gap. At 300, 600 and 900 K it is still rising at one of those limits. At 300 and 600 K its coefficient is under 100 μV/K in size, so the carriers' own conduction of heat would leave a poor thermoelectric.", "The remaining notes are on the crystal's structure and ground state.", "Without spin–orbit coupling, a narrow gap in r²SCAN of a compound of Sb, Te, Hg or Tl can be too wide as well as too narrow."]}, "run_times": {"this_property": ["r²SCAN+SOC single point with band energies, 11 runs (12 atoms, 36 k-points): from 7 s (bands at 5 k-points) to 62 s (bands at 69 k-points) on 16 vCPUs, summing to 5.9 min.", "Gaussian-process model of a hybrid's correction to the bands, 4 runs: 2 to 3 s each on 4 vCPUs (AMD EPYC), summing to 11 s.", "HSE06+SOC single point with band energies, 7 runs (12 atoms, 3×3×3 k-mesh, bands at 6 k-points, light settings): 2.2 to 4.3 min each on 32 vCPUs (Intel Xeon), summing to 21 min.", "BoltzTraP2, band interpolation and Boltzmann transport (12 atoms, 20 bands, 464 irreducible k-points): 3 s on 4 vCPUs (AMD EPYC).", "BoltzTraP2, band interpolation and search for valleys (12 atoms, 20 bands, 464 irreducible k-points): 2 s on 4 vCPUs (AMD EPYC).", "Together these used 13 vCPU-hours."]}}